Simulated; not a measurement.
{"formula": "MgTiO3", "space_group": "R-3", "property": "quasiparticle band gap", "method": {"name": "G₀W₀ from r²SCAN with the DFT code's correction for the incomplete basis, without phonons or spin–orbit coupling", "program": "The DFT code, with the basis correction from", "known_error": "In our tests on 28 compounds of Ti, V or Cr, G₀W₀ from r²SCAN with the basis correction and the self-energy's diagonal alone missed 9 measured band gaps by 0.3 eV on average (by 6% in the median) and by 0.9 at worst, and was too wide in 7 and too narrow in 2. It lay from 0.27 eV below to 2.61 eV above the 19 measured optical gaps, which excitons can lower, and differed from them by 32% in the median. Spin–orbit coupling was included in 24 of those tests."}, "notes": ["Excitons absorb light below this gap: by some tens of meV in a covalent semiconductor, by up to several tenths of an eV in an oxide, and by 1 to 4 eV where molecular ions or separate groups, such as NO₂⁻ or VO₄³⁻, hold them.", "Coordinates of k are in the reciprocal axes of the conventional cell."], "caution": "Some of these results are doubtful; see the notes after them.", "structure": {"cell": {"a": 5.054, "c": 13.879}, "sites": [["Mg", "6c", 0, 0, 0.1454], ["Ti", "6c", 0, 0, 0.356], ["O", "18f", 0.0177, 0.3717, 0.92]], "relaxed_in": "r²SCAN", "starting_structure": "a measured one from the Crystallography Open Database"}, "values": {"band_gap_eV": 5.73, "gap_type": "direct, or nearly so", "valence_top_at": "near k = (0.45, −0.44, 0.26)", "conduction_bottom_at": "near k = (0.45, −0.44, 0.26)", "least_direct_gap_eV": 5.73, "numerical_error_eV": 0.25, "quasiparticle_weight_at_valence_top": 0.76, "quasiparticle_weight_at_conduction_bottom": 0.75, "gap_between_the_same_states_in_r²SCAN_eV": 4.07, "gap_between_the_same_states_with_bare_exchange_eV": 16.4}, "measured": ["Measured: band gap 3.7 eV (298 K).", "Measured: band gap 3.7 eV (geikielite)."], "ground_state": {"method": "r²SCAN", "program": "dft", "energy_above_hull_meV_per_atom": 0, "band_gap_eV": 4.06, "magnetic_order": "none"}, "notes_on_the_results": {"notes": ["Other k-points, in another valley or along a flat band, lie so near an edge in energy that whether the gap is direct is too close to tell.", "On 64 k-points, with the screening and the empty bands cut off at 100 eV, G₀W₀'s gap is an unconverged 5.80 eV between the final edge states. Extrapolating the mesh, from 27 and 64 points, changes that by −0.01 eV. The DFT code's own correction for the incomplete basis, taken from two further runs on that finer mesh, one without it and one with it and with the program's own choice of bands and screening cutoff, changes it by −0.07 eV. An edge lies between the mesh's points, where the correction is interpolated. The numerical error is about ±0.25 eV, mostly from the basis. The basis's share of that error isn't measured for this crystal, but is taken as 40% of the correction, and at least 0.25 eV.", "The compact d levels of Ti converge very slowly with the basis in GW, so where they form a band edge, the gap rests on the DFT code's correction for that basis, and may be off by a few tenths of an eV. Its accuracy isn't established for Ti, where the error may be larger.", "As is usual, this G₀W₀ takes only the self-energy's diagonal, and linearises the quasiparticle equation. The weights Z are from the runs without the basis correction.", "The DFT code gives the quasiparticle levels and their correction for the basis, and our own scripts extrapolate them in k-points and interpolate them onto a denser mesh of k-points."]}, "run_times": {"this_property": ["G₀W₀@r²SCAN quasiparticle energies with their ground state, 2 runs (10 atoms, 272 bands, 100 eV screening cutoff): 74 s (3×3×3 k-mesh) and 5.7 min (4×4×4 k-mesh) on 4 vCPUs (Intel Xeon).", "r²SCAN single point with band energies (10 atoms, 98 k-points, bands at 5 k-points): 3 s on 4 vCPUs (Intel Xeon).", "G₀W₀@r²SCAN quasiparticle energies without the basis correction, with their ground state (10 atoms, 4×4×4 k-mesh, 272 bands, 100 eV screening cutoff): 31 s on 4 vCPUs (Intel Xeon).", "G₀W₀@r²SCAN quasiparticle energies with the basis correction, with their ground state (10 atoms, 4×4×4 k-mesh, 209 bands, 101 eV screening cutoff): 35 s on 4 vCPUs (Intel Xeon).", "Together these used 32 vCPU-minutes."]}}